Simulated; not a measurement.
{"formula": "RbAgSrI4", "space_group": "P2_1/m", "property": "electric field gradients and quadrupole couplings", "method": {"name": "r²SCAN+rVV10", "program": "dft", "known_error": "In our tests on 74 crystals, 83 quadrupole couplings of various elements lay typically 10% from the measured ones, and within 25% four times in five, though small ones can be far off."}, "notes": ["The gradients are for atoms at rest. Vzz is the tensor's principal value of largest size. A coupling is the size of eQVzz/h, for the isotope's tabulated quadrupole moment Q (Stone, IAEA, INDC(NDS)-0833, 2021). A site's number counts its element's sites in the structure's order.", "Spin–orbit coupling is left out, which can move the gradients at and beside I. In our tests it moved some heavy elements' by next to nothing, and Bi's in Bi₂Se₃ by over half.", "The remaining notes are on the crystal's structure and ground state.", "r²SCAN+rVV10 puts Cu's and Ag's filled d levels too high, so such a compound's gap is typically 1 to 2 eV too narrow, and can close.", "With spin–orbit coupling a gap in r²SCAN+rVV10 is usually too narrow, so it needn't be nearer the real one than the gap without."], "caution": "Some of these results are doubtful; see the notes after them.", "structure": {"cell": {"a": 7.519, "b": 8.073, "c": 9.826, "beta": 109.21}, "sites": [["Rb", "2e", 0.1993, 0.25, 0.0448], ["Ag", "2e", 0.7637, 0.25, 0.6792], ["Sr", "2e", 0.2342, 0.25, 0.5605], ["I", "2e", 0.5386, 0.25, 0.3907], ["I", "2e", 0.5771, 0.25, 0.8797], ["I", "4f", 0.0279, 0.5131, 0.7218]], "relaxed_in": "r²SCAN+rVV10", "starting_structure": "a calculated one from the Alexandria database"}, "values": {"sites": {"Rb": {"Vzz_1e21_V_per_m2": -2.22, "asymmetry": 0.4, "isotope": "87Rb", "quadrupole_coupling_size_MHz": 7.18, "highest_NQR_line_MHz": 3.69}, "Ag": {"Vzz_1e21_V_per_m2": -1.81, "asymmetry": 0.83}, "Sr": {"Vzz_1e21_V_per_m2": -3.83, "asymmetry": 0.98, "isotope": "87Sr", "quadrupole_coupling_size_MHz": 28.3, "highest_NQR_line_MHz": 4.32}, "I1": {"Vzz_1e21_V_per_m2": 18.3, "asymmetry": 0.19, "Vzz_axis": "towards a neighbouring Ag", "isotope": "127I", "quadrupole_coupling_size_MHz": 305, "highest_NQR_line_MHz": 90.7}, "I2": {"Vzz_1e21_V_per_m2": 21.6, "asymmetry": 0.57, "Vzz_axis": "towards a neighbouring Ag", "isotope": "127I", "quadrupole_coupling_size_MHz": 360, "highest_NQR_line_MHz": 102}, "I3": {"Vzz_1e21_V_per_m2": 6.4, "asymmetry": 0.05, "Vzz_axis": "towards a neighbouring Ag", "isotope": "127I", "quadrupole_coupling_size_MHz": 106, "highest_NQR_line_MHz": 31.9}}}, "ground_state": {"method": "r²SCAN+rVV10", "program": "dft", "energy_above_hull_meV_per_atom": 33, "magnetic_order": "none"}, "notes_on_the_results": {"notes": ["By Löwdin's projections, I1's p orbital along the axis of Vzz holds 1.78 electrons, and the two across it 1.86 each on average; I2's p orbital along the axis of Vzz holds 1.77 electrons, and the two across it 1.88 each on average; I3's p orbital along the axis of Vzz holds 1.80 electrons, and the two across it 1.83 each on average. These counts move charge from anions to cations, so they compare only between sites with like neighbours, and to about 0.03 electron. In our tests an imbalance of under 0.2 electron followed the gradient poorly.", "Where the asymmetry is near 1, Vzz's sign and axis say little."]}, "run_times": {"this_property": ["r²SCAN+rVV10 single point with electric field gradients (14 atoms, 72 k-points): 15 s on 16 vCPUs (Intel Xeon).", "r²SCAN+rVV10 single point (14 atoms, 72 k-points): 31 s on 16 vCPUs (Intel Xeon).", "Together these used 12 vCPU-minutes."]}}